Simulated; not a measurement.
{"property": "core-level binding energies and their shifts (XPS)", "surface": "amorphous HfO₂ with 6.7 OH per nm²", "species": "CO (carbon monoxide), adsorbed whole. Its C is bonded to 1 Hf of the surface.", "structure_from": "r²SCAN+rVV10 in our DFT code relaxed it, after a search with a learned potential. It's the lowest structure found in which the adsorbate stays whole, and its reactions, which may lead lower, weren't searched for. In that functional it lies at -0.48 eV from the clean slab and the free adsorbate.", "series": ["Core levels after adsorption of light diatomic gases on amorphous HfO₂ with 6.7 OH per nm², changing the molecule", "Core levels after adsorption of CO on hydroxylated amorphous oxides, changing the oxide", "Core levels after adsorption of CO on hydroxylated HfO₂, changing its form and face", "Core levels after adsorption of CO on amorphous HfO₂, changing how the surface is ended"], "slab": "The slab was cut from a glass that the learned potential PET-MAD-S 1.6 quenched from the melt, and that r²SCAN+rVV10 relaxed to zero stress. Its lower part is held, and carries three split water molecules. That potential placed the water, and annealed the slab, and r²SCAN+rVV10 then chose among several forms. Here its cell has 64 O, 28 Hf, 14 H and C in all, on 1.19 nm², which makes 0.84 of the added species per nm². This is one patch of 1.2 nm² of one glass, whose sites differ from each other and from other patches'.", "definition": "A binding energy is the energy that takes one electron out of that atom's core shell, with the other electrons relaxed and the nuclei held, as in the main line of an X-ray photoelectron spectrum (XPS). It counts from the clean face's vacuum level, with the substrate's own lines held where they are on the clean face, as spectra are aligned in practice. A measured spectrum counts from the sample's Fermi level, and so lies several eV lower, so it's the distances between the lines here, the substrate's included, that compare with one. A shift is this line less the other, so that a positive one is a higher binding energy. Its initial-state part is the change in the depth of the shell's Kohn–Sham level without a hole, and its final-state part is the rest, which is negative where the hole is better screened. Satellites, multiplets and vibrations are left out.", "method": "Plane-wave PAW DFT in VASP 6.6.1, in r²SCAN, HSE06 and PBEsol, all on that one structure, with a cutoff of 450 eV, real-space projectors, Gaussian smearing of 0.05 eV, the Γ point, and the Coulomb kernel cut off across the vacuum. The PAW files are O, Hf_sv_GW, H and C. Each energy is the difference of two self-consistent total energies, with and without the hole (ΔSCF). The hole is spherical and has no spin, and the rest of the core is frozen. The runs have no spin. The electron leaves the slab. Our own classical correction turns the thin slab, with a hole in every cell, into a thick solid with one hole. It treats the hole as a charge in a layered dielectric (after Komsa and Pasquarello, Phys. Rev. Lett. 110, 095505, 2013), whose permittivity is the slab's own answer to a field in r²SCAN. With a hole the bands' fillings are held, with few or no empty bands, so VASP's warnings of too few bands and of their order are expected. The energy is minimised until a step gains under 3 meV, or for at most 16 steps (twice, if those still gain over 30), in PBEsol from the ground state's orbitals, and then in each other functional from the last one's. That aims at the state which grows out of the ground state, though where the hole pulls an empty level down, electrons can drift into it. Charges are Bader's, from critic2, and count the hole's own. They're only a rough guide to a shift, since a hole makes its atom's basin swell, and the border between two atoms of one element moves easily. So a species' gain of Bader electrons overstates what the hole draws from the slab, most of all where its atom is bonded to the surface. A bond here is a distance within about 0.4 Å of the sum of two covalent radii.", "scale": "The calculation gives only differences, so each functional is made to match one measured line of each element, which no shift depends on: C 1s at 290.84 eV in CH4 gas (as given by Wang and Chong, 2025); O 1s at 539.9 eV in H2O gas (as given by Ozaki et al., 2016); Hf 4f7/2 at 14.2 eV from the Fermi level in hafnium (as given by the X-Ray Data Booklet), with HSE06 made to match r²SCAN on HfCl4 gas instead. ", "known_errors": "Our lab check was on OH, water and small molecules on oxides, half of them on TiO₂. r²SCAN missed 14 measured shifts between two lines of one element in one sample by 0.30 eV on average, or 11% of their mean size (HSE06 by 0.31 eV and PBEsol by 0.29 eV), and by 1.1 at most, and had the right sign in 14 of the 14 of 0.2 eV or more. It missed 4 distances between lines of unlike elements by 0.34 eV on average, or 0.16% (HSE06 by 0.26 eV and PBEsol by 0.53 eV), and by 0.5 at most. That met our own marks. It had no case like this one, with such a species on this sort of substrate, so these values' errors may be larger. A transition metal's own line in a compound is less sure: r²SCAN missed 6 measured shifts of Ti, Cr, Fe and Co between gases by 0.45 eV on average, or 18% (HSE06 by 0.30 eV). The scale of Hf is set in a metallic crystal, and carries over to other materials less well. On such scales r²SCAN's binding energies of gases were off from measurements by -0.1 to +0.1 eV for Sn, -1.2 to -0.3 eV for Ti, -1.1 to -0.3 eV for Cr, +0.3 to +0.4 eV for Fe and +0.2 to +0.9 eV for Co (at most 0.3%), and no other element was tested. A distance between such a line and another element's has that error too, and shifts between like compounds should be surer. On the molecules by which we chose the PAW files, r²SCAN's shifts differed on average from those of all-electron PySCF, whose whole core relaxes, by 0.05 eV for C (1%; 10 molecules; 0.03 eV in the final-state part alone), 0.03 eV for O (2%; 8 molecules; 0.05 eV in the final-state part alone) and 0.04 eV for Hf (2%; 3 molecules; 0.25 eV in the final-state part alone). In tests on a few insulators and semiconductors, a line moved by 0.03 eV on average and 0.16 at most with the holes twice as far apart, at the same coverage (21 holes, in PBEsol); by 0.03 eV on average and 0.10 at most with a thicker slab (9 holes, in PBEsol); by 0.01 eV on average and 0.08 at most with a finer k-mesh (15 holes, in PBEsol); by 0.03 eV on average and 0.13 at most with a cutoff of 600 eV and exact projectors (9 holes, in r²SCAN). Between our thin slabs of one compound, the distance of the substrate's own lines from each other varies by up to about 0.4 eV (0.7 in SrTiO₃). No shift of a surface species from a free molecule was checked against measurements, and such a one also has the error of the face's vacuum level. The lines are for this coverage, and include the field of the species in the other cells. In three PBEsol tests outside metals, a quarter of the coverage moved a line by 0.14 to 0.37 eV, or 14 to 27% of the species' change to the vacuum level. A line also depends on its structure: bonds 0.02 Å shorter moved one molecule's Hf 4f by 0.22 eV.", "substrate": {"about": "Its own lines are of a hole on one atom near the clean slab's middle, which is only 6 Å under its outermost atoms, moved by their initial-state shifts to the mean of that element's atoms there.", "binding_energy_eV": {"Hf 4f7/2": {"r²SCAN": 20.53, "HSE06": 20.5, "PBEsol": 20.19}, "O 1s": {"r²SCAN": 534.35, "HSE06": 534.35, "PBEsol": 534.51}}, "standard_deviation_of_those_atoms'_levels_in_r²SCAN_eV": {"Hf": 0.2, "O": 0.3}, "electronic_permittivity_in_the_slab's_middle_in_r²SCAN": 4.4, "change_of_the_vacuum_level_from_the_clean_face's_in_r²SCAN_eV": -0.07}, "lines": [{"line": "C 1s", "atom": "C1", "which_is": "C in CO, bonded to O, and to Hf of the surface", "atoms_like_it_with_itself": 1, "bond_lengths_ang": {"O": [1.13], "surface Hf": [2.58]}, "height_over_the_clean_face's_outermost_heavy_atom_ang": -1.5, "binding_energy_eV": {"r²SCAN": null, "HSE06": null, "PBEsol": null}}, {"line": "O 1s", "atom": "O2", "which_is": "O in CO, bonded to C", "atoms_like_it_with_itself": 1, "bond_lengths_ang": {"C": [1.13]}, "height_over_the_clean_face's_outermost_heavy_atom_ang": -0.9, "doubt": "Its energy was slow to settle, probably as electrons drifted into a level that the hole pulls down. So every functional's value may include some or all of that transfer, and a measured line may be split, or lie higher. ", "binding_energy_eV": {"r²SCAN": 539.96, "HSE06": 540.34, "PBEsol": 539.81}, "shifts": [{"from": "the substrate's own line", "eV": {"r²SCAN": 5.61, "HSE06": 5.99, "PBEsol": 5.3}, "initial-state_part_in_r²SCAN_eV": 4.42, "final-state_part_in_r²SCAN_eV": 1.19}, {"from": "free CO's O bonded to C", "eV": {"r²SCAN": -2.69, "HSE06": -2.27, "PBEsol": -2.93}, "initial-state_part_in_r²SCAN_eV": 0.35, "final-state_part_in_r²SCAN_eV": -3.04}], "in_r²SCAN": {"bader_charge_without_and_with_the_hole_e": [-1.15, -0.67], "species'_gain_of_bader_electrons_with_the_hole": 0.54, "correction_for_the_hole's_images_already_included_eV": 2.42}}, {"line": "Hf 4f7/2", "atom": "Hf3", "which_is": "surface Hf bonded to 6 O, and to C of the species", "atoms_like_it_with_itself": 1, "bond_lengths_ang": {"O": [1.98, 2.07, 2.08, 2.11, 2.22, 2.24], "species C": [2.58]}, "height_over_the_clean_face's_outermost_heavy_atom_ang": -3.3, "binding_energy_eV": {"r²SCAN": 20.81, "HSE06": 20.8, "PBEsol": 20.45}, "shifts": [{"from": "the substrate's own line", "eV": {"r²SCAN": 0.29, "HSE06": 0.31, "PBEsol": 0.26}, "initial-state_part_in_r²SCAN_eV": 0.18, "final-state_part_in_r²SCAN_eV": 0.11}], "in_r²SCAN": {"bader_charge_without_and_with_the_hole_e": [2.61, 2.75], "correction_for_the_hole's_images_already_included_eV": 2.33}}], "agreement_of_the_functionals": {"shifts_whose_sign_they_agree_on": 3, "shifts_whose_sign_they_disagree_on": 0, "their_mean_span": "0.47 eV, or 16% of the shifts' mean size"}, "clean_face's_top_atoms'_binding_energies_in_r²SCAN_eV": ["O bonded to H and 2 Hf, 2.6 Å deep: 535.39", "O bonded to H and 2 Hf, 1.3 Å deep: 536.52", "Hf bonded to 6 O, 3.3 Å deep: 20.79", "O bonded to H and Hf, 1.5 Å deep: 535.20", "Hf bonded to 7 O, 3.3 Å deep: 20.74", "O bonded to 3 Hf, 3.4 Å deep: 534.43", "O bonded to 4 Hf, 3.5 Å deep: 533.94", "O bonded to 4 Hf, 3.2 Å deep: 534.44"], "structure": {"about": "In Å, with z along the outward normal. The atoms with lines are numbered, and the rest of the species and the slab's nearest atoms follow.", "cell_ang": [[11.045, 0.0, 0.0], [-0.301, 10.819, 0.0], [0.0, 0.0, 23.0]], "atoms": ["C1 0.00 0.00 0.00", "O2 0.36 0.91 0.56", "Hf3 -0.76 -1.69 -1.80", "O -1.70 -2.19 -3.47", "O 0.17 -0.12 -2.76", "O 1.26 -2.14 -1.60", "O -2.22 -2.01 -0.32", "O -2.13 0.05 -1.88", "O -0.44 -3.89 -2.14", "H -2.33 -2.95 -0.07", "Hf 2.10 -0.77 -3.01", "Hf -1.01 -3.94 -4.23", "Hf -3.77 -0.52 -0.91", "Hf -1.21 1.29 -3.38", "O -0.41 2.85 -2.18", "Hf 1.77 -4.06 -2.24", "O 1.28 -1.67 -4.74", "O -4.28 -1.67 -2.47", "O -1.84 -0.02 -4.79"]}, "run_times": ["the ground state of a slab in VASP, in PBEsol and then r²SCAN and then HSE06, with its answer to a field (107 atoms): 1,996 s on 16 vCPUs (AMD EPYC).", "a core hole of a slab in VASP, in PBEsol and then r²SCAN and then HSE06, 3 runs (107 atoms): 1,128 to 1,776 s each on 16 vCPUs (AMD EPYC, Intel Xeon).", "a core hole of a slab in VASP, in r²SCAN and then HSE06 (107 atoms): 2,578 s on 16 vCPUs (Intel Xeon)."]}